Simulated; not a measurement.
{"formula": "RbAg2PS4", "space_group": "I-42m", "property": "band gap", "method": {"name": "HSE06, without phonons or spin–orbit coupling, but for the values that name the coupling", "program": "dft", "known_error": "In our tests on 80 compounds of Cu or Ag, HSE06 missed the measured gap by 0.35 eV on average, and was usually too narrow."}, "notes": ["Coordinates of k are in the reciprocal axes of the conventional cell."], "structure": {"cell": {"a": 6.675, "c": 8.385}, "sites": [["Rb", "2a", 0, 0, 0], ["Ag", "4d", 0, 0.5, 0.25], ["P", "2b", 0, 0, 0.5], ["S", "8i", 0.1794, 0.1794, 0.361]], "relaxed_in": "r²SCAN", "starting_structure": "a calculated one, made by putting other elements into a structure from the Materials Project or the Crystallography Open Database and relaxing it with the learned potential PET-OMat"}, "values": {"band_gap_eV": 2.29, "gap_type": "indirect", "valence_top_at": "zone-boundary point k = (0, 0, 1)", "conduction_bottom_at": "Γ", "least_direct_gap_eV": 2.9, "least_direct_gap_at": "zone-boundary point k = (0, 0, 1)", "band_gap_with_spin_orbit_eV": 2.29}, "ground_state": {"method": "r²SCAN", "program": "dft", "energy_above_hull_meV_per_atom": 0, "band_gap_eV": 1.61, "magnetic_order": "none"}, "notes_on_the_results": {"notes": ["Spin–orbit coupling doesn't change the gap in r²SCAN on this structure, and so is taken not to change HSE06's."]}, "run_times": {"this_property": ["HSE06 single point with band energies (8 atoms, 75 k-points, bands at 4 k-points): 18 s on 16 vCPUs (Intel Xeon).", "r²SCAN+SOC single point with band energies (8 atoms, 75 k-points, with a search for the band edges over many further k-points): 28 s on 16 vCPUs (Intel Xeon).", "Together these used 12 vCPU-minutes.", "Of these, the runs added for a study of the band edges with spin–orbit coupling (methods run: r²SCAN+SOC) used 7.5 vCPU-minutes.", "A calculation may also rest on runs that weren't added for it."]}}